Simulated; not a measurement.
{"material": "amorphous Ga₂O₃", "defect": "H in place of O", "method": "These results are calculated by density functional theory, in the hybrid HSE06 unless a key names another functional. The film is modelled by 6 periodic cells, with no surface, which were chosen from 8 for a low energy and a wide gap. First the learned potential PET-MAD-S 1.6 quenched them from the melt at about 50 K/ps, with springs to keep hot anions from pairing. r²SCAN then aged each by keeping whichever of over 100 local disturbances lowered it, and r²SCAN+rVV10 relaxed it to zero stress. Plain r²SCAN then relaxed its atoms once more. Each site is a random O atom of a cell. The film only relaxes about the defect, and isn't melted or annealed with it, so an impurity that was there during growth may be bonded otherwise. Our plane-wave PAW DFT code relaxed each charge at fixed volume and spin, first in r²SCAN (500 eV) from distorted starts and from the neighbouring charges' structures, and then in HSE06 (450 eV) from the best of those, at the k-point (¼, ¼, ¼), with Γ too for the band edges. Spin–orbit coupling and zero-point motion are left out. Charged cells have Kumagai and Oba's correction, and vertical levels that of Gake et al., both in our own code, with the film's dielectric constants from perturbation theory in r²SCAN, at Γ in one to three of its cells.", "known_error": "In our tests, mostly on vacancies, H and main-group guests in oxides and nitrides, a site's thermodynamic level in HSE06 moved by 0.05 eV in VASP at the same structures (root mean square), by 0.2 in a cell four times as large, and by 0.2 with 60% more starts, which moved a mean of six sites by 0.1. Most hardly moved, and a few by 1 eV or more. Those starts moved HSE06's vertical levels by 0.4 eV, and formation energies in both HSE06 and r²SCAN by 0.2, apart from two sites in Si₃N₄. Where we compared them, HSE06's gaps of such cells lay from about 1.5 eV under measured ones (SiO₂ and AlN) to about 1 over (Nb₂O₅), so whether a level near an edge is in a real film's gap isn't settled.", "check_against_measurements": "In HSE06, eleven vertical levels in amorphous oxides were 0.9 eV from measured absorption, photoemission and detrapping energies (root mean square), which misses our bar of 0.6, though an absorption also has the attraction that these leave out. The error in a change was 1.2 eV, against 2.1 for predicting none. HSE06's thermodynamic levels in two silicate glasses failed against redox potentials in melts: under 80% of pairs were in order, and changes were worse than predicting none. A melt compensates each charge and these cells don't, and the errors follow the defect's charge, by about 1 eV for each unit.", "definitions": "A level is the Fermi level at which two relaxed charges are equal in energy, whatever barrier lies between them. A vertical level keeps the atoms of its first charge, and has no attraction between electron and hole. Each method's edges are its own highest filled and lowest empty levels of the same cell with nothing added. They can be tail states, and they and the film's own traps can lie on the miscoordinated atoms that a fast quench leaves. U is the level at which a charge gains an electron less that at which it loses one. It is given only at sites where every carrier is on or beside the defect, so its mean needn't be the difference of the mean levels. A carrier counts as spread if under about half of it lies in a sphere of 15 atoms' volume. So small a cell can't hold a shallow, hydrogen-like state. A state with no unpaired electron is spin-restricted. Each method has its own state of each charge, which is the lowest that it found, except that one with a spread carrier has to be 0.7 eV lower to count, and one with a carrier trapped elsewhere 0.5 eV. Charges that weren't tried can be lower, as the film itself can trap further carriers. A bond is any contact within 0.45 Å of the covalent radii's sum that no third atom bridges at over 80°. Formation energies have the Fermi level at the method's own valence edge, and exchange atoms with H₂ molecules and O₂ molecules. They leave out what the glass itself gained, where undoing the defect shows a gain. An atom's spin or share is that in its Voronoi cell.", "charges_tried": ["+1", "0", "−1"], "site": "6 of 6", "place_angstrom": [5.92, 6.48, 5.75], "bonds_of_the_O_that_was_there_in_r2scan": "Ga at 1.81, Ga at 1.86, Ga at 1.96 Å", "the_host_cells_atoms_by_number_of_bonds_in_r2scan": {"Ga": {"4": 22, "5": 18, "6": 2}, "O": {"2": 3, "3": 56, "4": 4}}, "structure_before_relaxing_made_from_the_r2scan_host": {"lattice_angstrom": [[10.767, -0.296, 0.068], [-0.297, 10.896, -0.041], [0.068, -0.041, 10.843]], "positions_angstrom": {"Ga1": [1.14, 9.29, 4.59], "Ga2": [8.13, 7.17, 9.25], "Ga3": [4.79, 4.86, 0.23], "Ga4": [2.76, 0.01, 2.78], "Ga5": [1.93, 0.48, 8.75], "Ga6": [10.46, 2.01, 8.88], "Ga7": [9.62, 10.47, 2.36], "Ga8": [2.63, 6.65, 9.75], "Ga9": [4.43, 1.13, 6.6], "Ga10": [5.37, 4.27, 3.19], "Ga11": [-0.05, 8.77, 7.74], "Ga12": [5.37, 4.88, 6.39], "Ga13": [1.69, 6.55, 6.71], "Ga14": [8.33, 4.07, 7.97], "Ga15": [5.57, 1.28, 2.25], "Ga16": [6.08, 7.31, 3.98], "Ga17": [6.95, 11.04, 4.67], "Ga18": [4.02, 10.32, 0.0], "Ga19": [9.45, 6.31, 5.85], "Ga20": [8.25, 4.19, 0.0], "Ga21": [6.28, 8.05, 6.69], "Ga22": [5.65, 3.15, 8.64], "Ga23": [2.65, 7.14, 3.75], "Ga24": [8.39, 2.48, 2.87], "Ga25": [3.41, 2.12, 11.18], "Ga26": [9.33, 2.96, 5.45], "Ga27": [10.01, 5.32, 2.82], "Ga28": [4.48, 9.49, 4.92], "Ga29": [5.53, 7.92, 10.11], "Ga30": [7.33, 6.42, 1.52], "Ga31": [8.85, 9.33, 5.57], "Ga32": [0.51, 1.8, 3.92], "Ga33": [7.67, 0.89, 7.79], "Ga34": [1.18, 8.7, 1.13], "Ga35": [2.63, 3.78, 7.97], "Ga36": [0.85, 4.3, 10.81], "Ga37": [6.8, 9.46, 1.71], "Ga38": [7.45, 1.35, 10.71], "Ga39": [3.2, 9.1, 7.88], "Ga40": [9.34, 10.01, 10.29], "Ga41": [2.76, 3.79, 5.13], "Ga42": [2.18, 4.18, 2.38], "O43": [0.66, 10.89, 3.37], "O44": [6.39, 8.95, 4.95], "O45": [4.17, 9.08, 9.45], "O46": [4.62, 4.16, 4.86], "O47": [1.85, 3.05, 0.83], "O48": [8.11, 0.2, 9.44], "O49": [8.92, 5.49, 1.32], "O50": [6.5, -0.11, 2.95], "O51": [2.04, 2.83, 3.69], "O52": [9.03, 2.27, 7.66], "O53": [2.38, 5.37, 3.85], "O54": [0.07, 2.28, 5.57], "O55": [6.5, 7.65, 8.47], "O56": [3.31, 2.58, 6.48], "O57": [-0.04, 7.01, 7.15], "O58": [5.67, 0.92, 0.41], "O59": [4.03, 4.42, 1.88], "O60": [1.33, 8.23, 2.96], "O61": [3.74, 1.43, 2.11], "O62": [6.7, 3.9, 7.17], "O63": [8.67, 10.06, 3.92], "O64": [8.17, 10.5, 0.97], "O65": [7.73, 10.59, 6.42], "O66": [5.39, 0.42, 5.21], "O67": [0.04, 0.58, 9.38], "O68": [8.01, 1.86, 4.66], "O69": [8.22, 2.55, 1.02], "O70": [10.43, 9.47, 0.98], "O71": [10.1, 3.4, 10.07], "O72": [6.35, 2.79, 2.83], "O73": [1.39, 9.46, 8.58], "O74": [2.65, 9.86, 1.26], "O75": [4.5, 3.23, 10.19], "O76": [6.45, 5.7, 3.11], "O77": [9.35, 8.56, 9.07], "O78": [8.32, 7.74, 6.36], "O79": [4.35, 6.46, 10.46], "O80": [1.32, 7.36, -0.02], "O81": [1.92, 4.76, 6.51], "O82": [9.19, 4.58, 6.39], "O83": [7.26, 7.95, 2.61], "O84": [0.71, 5.12, 1.68], "O85": [3.22, 0.03, 7.41], "O86": [4.56, 8.86, 6.66], "O87": [2.82, 10.2, 4.4], "O88": [4.4, 4.49, 7.96], "O89": [2.01, 4.9, 9.48], "O90": [1.53, 2.37, 8.52], "O91": [10.02, 1.42, 2.63], "O92": [5.3, 9.14, 0.75], "O93": [4.32, 7.93, 3.7], "O94": [5.84, 1.42, 7.87], "O95": [7.25, 7.6, 0.01], "O96": [9.37, 3.82, 3.69], "O97": [3.19, 0.66, 10.14], "O98": [7.31, 2.98, 9.57], "O99": [10.65, 9.31, 6.05], "O100": [2.78, 7.21, 8.01], "O101": [6.56, 5.01, 0.49], "O102": [8.53, 5.39, 9.23], "O103": [2.04, 7.79, 5.41], "O104": [9.96, 6.56, 4.15], "H105": [5.92, 6.48, 5.75]}}, "gap_in_hse06_ev": 3.7, "gap_in_r2scan_ev": 2.48, "levels": [{"charges": "+1/0", "above_valence_edge_in_hse06_ev": 4.38, "below_conduction_edge_in_hse06_ev": -0.69, "above_valence_edge_in_r2scan_ev": 3.42, "notes_on_hse06": ["Here it lies above the conduction edge, so charge 0 is at best metastable.", "Here the spin changes on the atoms beside the H, and hardly on the H itself."]}, {"charges": "0/−1", "above_valence_edge_in_hse06_ev": 2.83, "below_conduction_edge_in_hse06_ev": 0.86, "above_valence_edge_in_r2scan_ev": 1.94, "notes_on_hse06": ["Here the spin changes on the atoms beside the H, and hardly on the H itself."]}, {"charges": "+1/−1", "above_valence_edge_in_hse06_ev": 3.61, "below_conduction_edge_in_hse06_ev": 0.09, "above_valence_edge_in_r2scan_ev": 2.68}], "vertical_levels": [{"from_charge": "0", "to_charge": "+1", "above_valence_edge_in_hse06_ev": 2.29, "below_conduction_edge_in_hse06_ev": 1.41}, {"from_charge": "−1", "to_charge": "0", "above_valence_edge_in_hse06_ev": 0.89, "below_conduction_edge_in_hse06_ev": 2.8}], "u_by_charge_in_hse06_ev": {"0": -1.55}, "states_in_hse06": [{"charge": "+1", "unpaired_electrons": 0, "lowest_of_the_charges_tried_at_fermi_levels": "below 3.61 eV", "formation_energy_in_hse06_ev": 0.73, "formation_energy_in_r2scan_ev": 1.75, "correction_included_in_hse06_ev": 0.1, "bonds_of_the_added_H": "Ga at 1.61, Ga at 1.82 Å", "unpaired_electrons_tried_in_either_method": [0], "starts": {"HSE06": 1, "r²SCAN": 7}, "largest_force_ev_per_angstrom": 0.01, "relaxed_positions_of_atoms_that_moved_over_0.15_angstrom": {"Ga16": [6.03, 7.49, 3.68], "Ga37": [6.79, 9.58, 1.62], "O44": [6.34, 8.78, 4.95], "O46": [4.61, 4.35, 4.91], "O76": [6.5, 5.8, 3.23], "O83": [7.29, 8.05, 2.47], "H105": [5.71, 6.41, 6.14]}}, {"charge": "0", "unpaired_electrons": 1, "carriers": "on or beside the defect", "formation_energy_in_hse06_ev": 5.11, "formation_energy_in_r2scan_ev": 5.17, "bonds_of_the_added_H": "Ga at 1.73, Ga at 1.83 Å", "atoms_with_most_spin": [{"atom": "Ga12", "spin": 0.45, "from_the_added_atom_angstrom": 2.1, "bonds": "O at 1.86, O at 1.91, O at 1.93 Å"}, {"atom": "H105", "spin": 0.13}], "other_minima": [{"uncorrected_energy_over_this_in_hse06_ev": -0.27, "unpaired_electrons": 1, "carriers": "some spread over the cell"}], "unpaired_electrons_tried_in_either_method": [1], "starts": {"HSE06": 2, "r²SCAN": 12}, "largest_force_ev_per_angstrom": 0.049, "relaxed_positions_of_atoms_that_moved_over_0.15_angstrom": {"Ga12": [5.16, 5.1, 6.67], "Ga16": [6.14, 7.44, 3.87], "O46": [4.62, 4.36, 4.98], "O59": [4.04, 4.53, 1.98], "O62": [6.58, 4.11, 7.35], "O75": [4.61, 3.18, 10.39], "O88": [4.24, 4.29, 8.13], "H105": [6.12, 6.62, 5.51]}}, {"charge": "−1", "unpaired_electrons": 0, "carriers": "on or beside the defect", "lowest_of_the_charges_tried_at_fermi_levels": "above 3.61 eV", "formation_energy_in_hse06_ev": 7.94, "formation_energy_in_r2scan_ev": 7.11, "correction_included_in_hse06_ev": 0.19, "bonds_of_the_added_H": "Ga at 1.60 Å", "shortest_new_or_shortened_unbridged_contacts_between_the_films_cations": ["Ga12–Ga21 at 2.43 Å"], "unpaired_electrons_tried_in_either_method": [0, 2], "starts": {"HSE06": 1, "r²SCAN": 23}, "largest_force_ev_per_angstrom": 0.027, "relaxed_positions_of_atoms_that_moved_over_0.15_angstrom": {"Ga2": [8.07, 7.21, 9.04], "Ga12": [5.37, 5.19, 6.51], "Ga16": [6.32, 7.22, 3.89], "Ga21": [5.81, 7.58, 6.72], "Ga30": [7.27, 6.45, 1.33], "Ga31": [8.53, 9.1, 5.6], "O44": [6.5, 8.64, 5.19], "O46": [4.72, 4.36, 4.9], "O53": [2.52, 5.39, 3.75], "O59": [3.99, 4.17, 1.8], "O62": [6.67, 4.05, 7.2], "O73": [1.32, 9.51, 8.43], "O76": [5.9, 5.92, 2.55], "O78": [8.43, 7.54, 6.63], "O86": [4.41, 8.82, 6.63], "O93": [4.47, 7.91, 3.81], "O99": [10.48, 9.17, 5.94], "O101": [6.59, 5.03, 0.23], "H105": [7.12, 6.1, 4.73]}}]}